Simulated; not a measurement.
{"formula": "NaAgZn2F6", "space_group": "C2/c", "property": "orbital make-up of the electronic states", "method": {"name": "r²SCAN, with Löwdin's projections of the states", "program": "our DFT code", "known_error": "In our tests on 61 crystals, our DFT code and VASP agreed within 0.05 eV on a centre and 1 point on a share nine times in ten, but another choice of orbitals often changes a share by 10 to 60% of itself, and typically moves a centre by 0.1 eV, or by 0.3 for an early metal's d and 0.7 for a metal's p."}, "notes": ["Our DFT code projects the states on free atoms' orbitals, made orthogonal by Löwdin's method, and our own script averages over energy, so counts and shares are approximate.", "A shell's centre is the mean energy of the middle 80% of its filled states, over all its element's atoms, and its marks are the means around their 10% and 90% points. Its count includes its share of the bonds, so a formally empty shell has one too.", "What a shell has below the lowest energy that is counted, as in the 2s bands of N, O and F, is left out, so its count can be short.", "In our tests against measurement (in arXiv:1505.05245 and arXiv:2007.11150), r²SCAN put the d states of Zn and Cd 1.6 to 3.2 eV too high.", "Energies are from the valence-band top, and states are counted down to −12 eV, or −17 for Zn 3d. A shell may have gaps between its marks, so its centre is a mean and needn't be a level. Weight in a distant band can pull a mark far out, and the centre too.", "The shares of the highest filled and the lowest empty state are means over any states that are degenerate with them. Those within 0.3 eV can differ, since a flatter band nearby can outweigh that state.", "The remaining notes are on the crystal's structure and ground state.", "r²SCAN puts Cu's and Ag's filled d levels too high, so such a compound's gap is typically 1 to 2 eV too narrow, and can close."], "caution": "Some of these results are doubtful; see the notes after them.", "structure": {"cell": {"a": 11.014, "b": 8.699, "c": 5.517, "beta": 95.06}, "sites": [["Na", "4e", 0, 0.0898, 0.25], ["Ag", "4e", 0, 0.6598, 0.25], ["Zn", "8f", 0.2456, 0.3917, 0.1763], ["F", "8f", 0.1093, 0.1117, 0.6104], ["F", "8f", 0.1501, 0.4709, 0.4489], ["F", "8f", 0.1539, 0.2041, 0.093]], "relaxed_in": "r²SCAN", "starting_structure": "a calculated one from the Alexandria database"}, "values": {"filled_shells": {"Ag 4d": {"electrons_per_atom": 10.0, "centre_eV": -0.45, "lower_mark_eV": -2.0, "upper_mark_eV": -0.1}, "Zn 3d": {"electrons_per_atom": 9.9, "centre_eV": -4.15, "lower_mark_eV": -5.6, "upper_mark_eV": -2.0}, "F 2p": {"electrons_per_atom": 5.8, "centre_eV": -3.53, "lower_mark_eV": -5.5, "upper_mark_eV": -1.8}}, "shares_within_0.3_eV_of_the_valence_band_top_percent": {"Ag 4d": 83, "F 2p": 15, "Zn 3d": 1, "the rest": 1}, "shares_within_0.3_eV_of_the_conduction_band_bottom_percent": {"F 2p": 5, "the rest": 94}, "shares_of_the_highest_filled_state_percent": {"Ag 4d": 81, "F 2p": 18, "the rest": 1}, "shares_of_the_lowest_empty_state_percent": {"F 2p": 3, "the rest": 96}}, "ground_state": {"method": "r²SCAN", "program": "our DFT code", "energy_above_hull_meV_per_atom": 61, "magnetic_order": "none"}, "notes_on_the_results": {"notes": ["The rest of the states lies in shells that aren't named, such as most elements' outer s, or in no orbital, as between the atoms. At the conduction-band bottom it is so large that the named shells are a poor description. Most metals' empty p shells aren't projected on, so their neighbours' counts and shares take in part of that weight."]}, "run_times": {"this_property": ["Our DFT code, r²SCAN single point with density of states (20 atoms, 80 k-points, 640-point k-mesh for the density of states): 57 s on 16 vCPUs (Intel Xeon)."]}}